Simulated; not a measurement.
{"formula": "KIn(TeO3)2", "space_group": "Pnma", "property": "relaxed structure and ground state", "method": {"name": "PBEsol", "program": "VASP 6.6.1", "in_general": "The crystal is relaxed with density functional theory in VASP, a plane-wave PAW code, using PBEsol, a GGA functional, with spin. DFT starts from a learned potential's guess (PET-MAD or PET-OMat) where that lies near the starting structure, and from the starting structure too where the guess goes far. A few collinear magnetic orders are tried wherever a moment survives, and the relaxation keeps the starting symmetry unless such an order lowers it. All this is at 0 K, for perfectly ordered crystals, without zero-point energy, spin–orbit coupling, a Hubbard U or long-range dispersion forces. VASP gives the energies, forces and stresses, and our own optimiser moves the atoms and the cell, with the stress corrected for the finite cutoff."}, "structure": {"cell": {"a": 13.198, "b": 5.864, "c": 8.204}, "sites": [["K", "4c", 0.1316, 0.25, 0.0074], ["In", "4c", 0.4092, 0.25, 0.7869], ["Te", "4c", 0.1949, 0.25, 0.5122], ["Te", "4c", 0.422, 0.25, 0.2147], ["O", "4c", 0.3374, 0.25, 0.5475], ["O", "4c", 0.4926, 0.25, 0.0131], ["O", "8d", 0.0091, 0.5057, 0.8116], ["O", "8d", 0.2014, 0.0041, 0.3641]], "relaxed_in": "PBEsol", "starting_structure": "a measured one from the Crystallography Open Database", "before_relaxation": {"space_group": "Pnma", "cell": {"a": 13.304, "b": 5.834, "c": 8.251}, "sites": [["K", "4c", 0.1306, 0.25, 0.005], ["In", "4c", 0.4074, 0.25, 0.7878], ["Te", "4c", 0.1974, 0.25, 0.5109], ["Te", "4c", 0.4248, 0.25, 0.214], ["O", "4c", 0.3361, 0.25, 0.5518], ["O", "4c", 0.4877, 0.25, 0.0118], ["O", "8d", 0.006, 0.5072, 0.8063], ["O", "8d", 0.2014, 0.0056, 0.3662]]}}, "values": {"volume_Å3_per_atom": 15.87, "density_g_per_cm3": 5.28, "formation_energy_eV_per_atom": -1.393, "band_gap_eV": 2.76, "least_direct_gap_eV": 2.76, "magnetic_order": "none"}, "measured": ["Measured at 298 K: a = 13.304 Å, b = 5.834 Å and c = 8.251 Å (Bae et al., Inorganic Chemistry, 2014; COD 4341255). The relaxed volume is 0.8% smaller. In the measured cell, the relaxed fractional coordinates put every atom within 0.07 Å of its measured place."], "notes_on_the_results": {"notes": ["Relaxed KIn(TeO₃)₂: space group Pnma, 40 atoms in the primitive cell, 15.87 Å³ per atom, 5.28 g/cm³", "Neighbours: K has 10 O (8 at 2.73 to 2.98 and 2 at 3.39 Å) [1 more O at 3.91 Å]. In has 6 O (2 at 2.15, 1 at 2.16 and 3 at 2.18 Å) [InO₆ octahedron, angles 86 to 95°]. Te1 and Te2 have 3 O at 1.87 to 1.90 Å [TeO₃ trigonal pyramid]. O1 and O3 have 1 Te at 1.87 to 1.90 Å, 1 In at 2.15 to 2.18 Å (Te–O–In 125 to 132°) and 2 K at 2.73 to 2.98 Å. O2 has 1 Te at 1.90 Å and 1 In at 2.16 Å (Te–O–In 120°). O4 has 1 Te at 1.89 Å, 1 In at 2.18 Å (Te–O–In 133°) and 2 K at 2.91 and 3.39 Å. The shortest K–Te distance is 3.58 Å and K–In 3.76 Å.", "Formation energy: −1.393 eV per atom, from bcc K (space group Im-3m), tetragonal In (space group I4/mmm), trigonal Te (space group P3_121) and O₂ molecules.", "Magnetism: no moments survive from a start with parallel spins.", "Band gap (PBEsol): 2.76 eV, direct, at Γ."]}, "run_times": {"this_calculation": ["The learned potential PET-MAD, first guess at the structure, which DFT may not use (40 atoms): 16 s on 4 vCPUs (AMD EPYC).", "VASP, PBEsol single point, 2 runs (40 atoms): 4.0 min (8 k-points, spin-polarised, light settings) and 5.4 min (36 k-points) on 32 vCPUs (AMD EPYC).", "The learned potential PET-OMat, finite-difference Hessian to precondition DFT's relaxation (40 atoms): 12 s on 4 vCPUs (AMD EPYC).", "VASP, PBEsol relaxation (40 atoms, 8 k-points, 3 steps): 6.4 min on 32 vCPUs (AMD EPYC).", "VASP, PBEsol single point with band energies (40 atoms, 16 k-points, bands at 51 k-points): 15 min on 32 vCPUs (AMD EPYC).", "Together these used 17 vCPU-hours."]}}